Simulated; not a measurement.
{"formula": "C16H13BrN2O2", "space_group": "P-1", "property": "effective masses", "method": {"name": "r²SCAN+rVV10 without spin–orbit coupling or phonons, as the bare bands' conductivity masses, averaged over each edge's carriers at 300 K", "program": "The DFT code and BoltzTraP2 26.3.1"}, "notes": ["A carrier's mass is the harmonic mean over directions.", "The distance to the next band is the least at one k-point, among the states within 0.1 eV of the edge.", "A density-of-states mass gives the effective density of states at 300 K, and can lie under the conductivity mass where a band isn't parabolic.", "Values are capped at 50 mₑ. A heavier mass is only rough, and the interpolation's noise can make it far too light.", "Coordinates of k are in the reciprocal axes of the conventional cell.", "The remaining notes are on the crystal's structure and ground state.", "In a crystal of molecules, the gap in r²SCAN+rVV10 was typically 35 to 45% narrower than by G₀W₀ in our tests."], "structure": {"cell": {"a": 8.406, "b": 9.614, "c": 9.896, "alpha": 68.33, "beta": 67.8, "gamma": 89.41}, "sites": [["C", "2i", 0.0138, 0.2909, 0.1051], ["C", "2i", 0.0502, 0.7504, 0.9876], ["C", "2i", 0.0525, 0.7896, 0.7312], ["C", "2i", 0.1253, 0.8889, 0.1865], ["C", "2i", 0.1792, 0.8753, 0.9178], ["C", "2i", 0.1853, 0.9103, 0.6632], ["C", "2i", 0.189, 0.7611, 0.2864], ["C", "2i", 0.2492, 0.9549, 0.7534], ["C", "2i", 0.2494, 0.9267, 0.0144], ["C", "2i", 0.3293, 0.4558, 0.186], ["C", "2i", 0.3195, 0.5314, 0.6629], ["C", "2i", 0.3252, 0.3871, 0.663], ["C", "2i", 0.4018, 0.8444, 0.029], ["C", "2i", 0.4287, 0.5842, 0.7151], ["C", "2i", 0.457, 0.5069, 0.2363], ["C", "2i", 0.4659, 0.6503, 0.24], ["H", "2i", -0.0033, 0.6854, 0.1147], ["H", "2i", 0.0035, 0.7598, 0.6573], ["H", "2i", -0.0107, 0.8588, 0.2132], ["H", "2i", 0.1166, 0.3865, 0.0487], ["H", "2i", 0.134, 0.9842, 0.2197], ["H", "2i", 0.1967, 0.4444, 0.2725], ["H", "2i", 0.234, 0.6014, 0.6188], ["H", "2i", 0.2442, 0.3436, 0.6196], ["H", "2i", 0.2998, 0.0474, 0.9491], ["H", "2i", 0.3502, 0.3469, 0.177], ["H", "2i", 0.3498, 0.052, 0.6988], ["H", "2i", 0.3388, 0.5378, 0.0708], ["H", "2i", 0.4281, 0.6971, 0.7154], ["O", "2i", 0.1161, 0.68, 0.4256], ["O", "2i", 0.4602, 0.1469, 0.0771], ["N", "2i", 0.3556, 0.751, 0.1873], ["N", "2i", 0.4296, 0.2955, 0.7132], ["Br", "2i", 0.2816, 0.0196, 0.4396]], "relaxed_in": "r²SCAN+rVV10", "starting_structure": "a measured one from the Crystallography Open Database"}, "values": {"electron_mass_mₑ": 14, "electron_masses_by_direction_mₑ": {"at 12° from [01−1]": 6.7, "at 19° from the normal to the bc plane": 22, "at 15° from [011]": "over 50"}, "electron_density_of_states_mass_mₑ": 10, "effective_density_of_conduction_states_at_300_K_per_cm3": 8e+20, "conduction_bottom_at": "near k = (0.5, −0.21, 0.25)", "distance_to_the_next_conduction_band_eV": 0.01, "hole_mass_mₑ": 19, "hole_masses_by_direction_mₑ": {"at 13° from the normal to the ab plane": 13, "at 15° from a": 21, "at 12° from b": 30}, "hole_density_of_states_mass_mₑ": 11, "effective_density_of_valence_states_at_300_K_per_cm3": 9.2e+20, "valence_top_at": "near k = (0.28, 0.25, 0.06)", "distance_to_the_next_valence_band_eV": 0.02}, "ground_state": {"method": "r²SCAN+rVV10", "program": "dft", "energy_above_hull_meV_per_atom": 231, "magnetic_order": "none"}, "notes_on_the_results": {"notes": ["Electrons, whose edge lies at a point near k = (0.5, −0.21, 0.25): 6.66 mₑ at 12° from [01−1], 21.7 at 19° from the normal to the bc plane and 82 at 15° from [011], with a harmonic mean of 14.4. Their density-of-states mass, with all bands and valleys, is 10.1 mₑ. At the edge's own wavevector, the next band lies 0.14 eV higher. Among the states within 0.1 eV of the edge, that vertical distance falls to about 0.01 eV.", "The remaining notes are on the crystal's structure and ground state.", "Its volume ends 6% smaller than in the measured structure from which it began. The calculation leaves out thermal and zero-point expansion."], "on_the_method": {"known_error": "We have no test on crystals of molecules or on bands as narrow as its electrons' and holes', whose masses depend strongly on the functional, and whose real carriers often hop as small polarons."}}, "run_times": {"this_property": ["r²SCAN+rVV10 single point with band energies, 6 runs (68 atoms, 18 k-points): from 14 s (bands at 7 k-points) to 2.5 min (bands at 320 k-points) on 16 vCPUs (Intel Xeon), summing to 6.5 min.", "BoltzTraP2, band interpolation and Boltzmann transport (68 atoms, 11 bands, 316 irreducible k-points): 5 s on 4 vCPUs (AMD EPYC).", "Together these used 1.7 vCPU-hours."]}}